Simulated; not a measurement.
{"formula": "WB4", "space_group": "P6_3/mmc", "property": "relaxed structure and ground state", "method": {"name": "r²SCANh", "program": "dft", "in_general": "The crystal is relaxed with density functional theory in a plane-wave PAW code, using r²SCANh, a hybrid of r²SCAN with a tenth of exact exchange, with spin. DFT starts from a learned potential's guess (PET-MAD or PET-OMat) where that lies near the starting structure, and from the starting structure too where the guess goes far. A few collinear magnetic orders are tried wherever a moment survives, and the relaxation keeps the starting symmetry unless such an order lowers it. All this is at 0 K, for perfectly ordered crystals, without zero-point energy, spin–orbit coupling, a Hubbard U or long-range dispersion forces. Here r²SCAN relaxes each crystal first and searches its magnetic orders. r²SCANh then relaxes it again on a coarser k-mesh, and its energy is corrected to the usual mesh by the change that r²SCAN shows between the two. That leaves an error of about 2 meV per atom in an insulator, and up to 20 in a metal. Where both functionals give a crystal no moments and a gap of over 0.15 eV, and r²SCAN shows that the coarser mesh displaces its structure, that is corrected in the same way.", "caveats": ["Two compounds called WB₄ have this group. This is the stoichiometric one, made under high pressure, and a model of the usual one, which is about WB₄.₂, is calculated apart."]}, "notes": ["r²SCANh began from r²SCAN's result, and ran on a coarser k-mesh. Its energy is corrected to the usual mesh by the change that r²SCAN shows between the two, which in a metal leaves it uncertain by 5 to 20 meV per atom."], "values": {"volume_Å3_per_atom": 8.21, "density_g_per_cm3": 9.18, "formation_energy_eV_per_atom": -0.243, "band_gap_eV": 0.0, "magnetic_order": "none"}, "structure": {"cell": {"a": 2.945, "c": 10.931}, "sites": [["W", "2c", "1/3", "2/3", 0.25], ["B", "4f", "1/3", "2/3", 0.0459], ["B", "4f", "1/3", "2/3", 0.6114]], "relaxed_in": "r²SCANh", "starting_structure": "a calculated one from the Open Quantum Materials Database", "before_relaxation": {"space_group": "P6_3/mmc", "cell": {"a": 2.951, "c": 10.999}, "sites": [["W", "2c", "1/3", "2/3", 0.25], ["B", "4f", "1/3", "2/3", 0.0454], ["B", "4f", "1/3", "2/3", 0.6109]]}}, "notes_on_the_results": {"notes": ["Relaxed WB₄: space group P6_3/mmc, 10 atoms in the primitive cell, 8.21 Å³ per atom, 9.18 g/cm³", "Neighbours: W has 8 B (2 at 2.23 and 6 at 2.28 Å) and 6 W at 2.95 Å. B1 has 7 B (1 at 1.72, 3 at 1.84 and 3 at 1.97 Å) and 1 W at 2.23 Å. B2 has 4 B (1 at 1.72 and 3 at 1.84 Å) and 3 W at 2.28 Å.", "Formation energy: −0.243 eV per atom, from bcc W (space group Im-3m) and α-rhombohedral B (space group R-3m).", "Magnetism: no moments. No lower state with moments came from a search in r²SCAN, or from a start with high spins in r²SCANh.", "r²SCAN had relaxed the crystal to 8.26 Å³ per atom.", "Band gap (r²SCANh): none, so it is a metal."]}, "run_times": {"this_calculation": ["The learned potential PET-MAD, first guess at the structure, which DFT may not use (10 atoms): 15 s on 4 vCPUs (AMD EPYC).", "r²SCAN single point, 6 runs (10 atoms): from 4 s (243 k-points) to 10 s (576 k-points, spin-polarised, light settings) on 4 vCPUs (AMD EPYC), summing to 37 s.", "r²SCAN relaxation (10 atoms, 676 k-points, 7 steps): 12 s on 4 vCPUs (AMD EPYC).", "r²SCANh single point, 3 runs (10 atoms, 243 k-points): from 26 s to 96 s (spin-polarised) on 16 vCPUs, summing to 3.0 min.", "r²SCANh relaxation (10 atoms, 243 k-points, 6 steps): 1.9 min on 16 vCPUs (AMD EPYC).", "Together these used 82 vCPU-minutes."]}}